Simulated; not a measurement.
{"formula": "ZrRhSb", "space_group": "F-43m", "property": "point defect", "of": {"defect": "Te on Sb's site"}, "method": {"name": "DD-RSH-CAM supercell at one k-point, with the atoms held where r²SCAN left them after a search in PBEsol, and corrected for its size", "program": "VASP 6.6.1, with our DFT code for the band gap and the permittivities, and pydefect 0.10.1 for the correction", "known_error": "Seventeen donors' levels were 0.19 eV from measured ones on average, but the six deeper than 0.1 eV were 0.4 off and the worst 1.7."}, "notes": ["Charges from +1 to −1 were calculated, in a supercell of 48 atoms whose images lie 10.9 Å apart. There, at one mean-value k-point, away from Γ, VASP relaxed ten defect structures with PBEsol, and then, with r²SCAN, the best at each charge that the defect held. A relaxation stops, often at its first step in the second functional, once it is predicted to gain under 4 meV more in the first or 8 meV in the second, and that gain is counted. One that runs out of steps may have up to 50 meV left. The size correction (after Kumagai and Oba) uses a static permittivity of 22.", "Only the nearest neighbours are listed, so longer bonds may be left out.", "A shallow level's depth isn't the hybrid's own, since the model takes its mass and permittivity from the study in r²SCAN.", "The remaining notes are on the crystal's structure and ground state.", "The gap in r²SCAN is typically 20 to 30% too narrow, by our tests."], "caution": "Some of these results are doubtful; see the notes after them.", "structure": {"cell": {"a": 6.296}, "sites": [["Zr", "4a", 0, 0, 0], ["Rh", "4c", 0.25, 0.25, 0.25], ["Sb", "4b", 0.5, 0.5, 0.5]], "relaxed_in": "r²SCAN", "starting_structure": "a calculated one from the Materials Project"}, "values": {"host_band_gap_eV": 1.37, "stable_charges": [1, 0], "further_charges_may_be_stable": true, "transition_levels": [{"charges": "+1/0", "above_valence_band_eV": 1.33, "below_conduction_band_eV": 0.05, "kind": "shallow donor"}]}, "ground_state": {"method": "r²SCAN", "program": "our DFT code", "energy_above_hull_meV_per_atom": 0, "magnetic_order": "none"}, "notes_on_the_results": {"notes": ["VASP then ran DD-RSH-CAM on two of the defect's structures and on the perfect cell, with the atoms held. Those are the states that were stable in r²SCAN or might become so, and the hybrid hasn't tested any other charge. The valence-band top is the perfect cell's highest level, moved by r²SCAN's step from its k-point to the true top, and the gap of 1.4 eV is DD-RSH-CAM's by our DFT code. These values leave out spin–orbit coupling, which narrows the ground state's gap by 0.05 eV. DD-RSH-CAM's share of exact exchange falls from 100% at short range to 7% at long range, which is the inverse of the crystal's electronic permittivity, and is half way between at 0.3 Å. Where a band edge is made of d levels whose shell isn't full, DD-RSH-CAM's gap can be far too wide: by 1 to 3 eV in the monoxides from MnO to NiO (Liu et al., 2020, J. Phys.: Condens. Matter 32, 015502). In our tests it is 0.7 eV too wide in TiO₂, whose shell is empty, and in LiCoO₂, whose cobalt has no moment, it is 6.5 eV where HSE06 gives 4.2.", "As the Fermi level rises through the gap, the defect's charge goes from +1 to 0. (+1/0) is shallow: no deeper state of its electron was found, and a hydrogen-like model with a calculated band mass of 1.6 free-electron masses binds it by roughly 0.047 eV. No negative state was found to be stable in the gap.", "Counting from the valence-band top, the study from r²SCAN's energies, in HSE06's gap of 1.5 eV, has (+1/0) shallow, about 0.047 eV from the conduction-band bottom by a hydrogen-like model.", "At a charge of +1, it has 4 Rh at 2.71 Å and 6 Zr at 3.17 Å, where Sb had 4 Rh at 2.73 Å and 6 Zr at 3.15 Å.", "In DD-RSH-CAM some of the charge is in a band at a charge of 0, so that state is left out.", "This method can miss carriers that trap themselves on low-spin Co in its oxides, so it may miss one on Rh here, and a shallow level may in truth be deep. At a charge of −1 the extra electrons spread widely from each of the search's usual starting structures that settled in PBEsol, whose conduction band lies too low. So four distorted starting structures were relaxed again at a k-point where that band lies 0.22 eV higher. None gave a settled structure with those electrons localised in the gap. A DX centre isn't ruled out.", "These further numbers aren't settled. A state at a charge of 0 isn't counted, since some of the charge is in a band. If it is counted, then by DD-RSH-CAM's own states, at +1 and 0, (+1/0) lies 0.15 eV below the conduction-band bottom. The energy of so spread an electron depends on the cell. At its one k-point, the perfect crystal's lowest empty level lies 0.10 eV above the conduction-band bottom, and the electron gains up to 0.13 eV by exchange with itself."]}, "run_times": {"this_property": ["Our DFT code, r²SCAN DFPT permittivity and Born charges with their ground state (3 atoms, 6×6×6 k-mesh, further k-points of its own for the field's response): 10 s on 4 vCPUs (AMD EPYC).", "Our DFT code, RPA@r²SCAN dielectric matrix at one q-point with its ground state (3 atoms, 2×2×2 k-mesh, 560 empty bands, 150 eV screening cutoff): 6 s on 4 vCPUs (Intel Xeon).", "Our DFT code, DD-RSH-CAM single point (3 atoms, 6×6×6 k-mesh): 12 s on 16 vCPUs (Intel Xeon).", "Our DFT code, DD-RSH-CAM's screened stand-in single point with band energies (3 atoms, 6×6×6 k-mesh, bands at 3 k-points): 26 s on 16 vCPUs (Intel Xeon).", "Our DFT code, r²SCAN single point (3 atoms, 5×5×5 k-mesh): 5 s on 4 vCPUs (Intel Xeon).", "Our DFT code, HSE06 single point with band energies (3 atoms, 6×6×6 k-mesh, bands at 3 k-points): 20 s on 16 vCPUs (Intel Xeon).", "Our DFT code, r²SCAN single point with band energies (3 atoms, 7×7×7 k-mesh, bands at 4 k-points): 7 s on 4 vCPUs (Intel Xeon).", "Our DFT code, r²SCAN DFPT Γ-point phonons, permittivity and Born charges with their ground state (3 atoms, 6×6×6 k-mesh, further k-points of its own for the field's response): 19 s on 4 vCPUs (AMD EPYC).", "pydefect, finite-size charge corrections, 10 runs: 2 to 3 s each on 4 vCPUs (AMD EPYC), summing to 21 s.", "Its runs, timed or not, include those on the perfect crystal, and the semilocal search for the defect's structures."]}}